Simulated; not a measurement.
{"formula": "V2Cu3Sb4", "space_group": "P6_3/mmc", "property": "magnetic ground state among collinear orders", "method": {"name": "r²SCAN", "program": "dft", "known_error": "On metals of V to Ni other than oxides and halides in our tests, it told rightly whether a magnet has a net moment or is an antiferromagnet in 82 of 96, made strong magnets' net moments 14% too large on average, and gave moments to 13 of 22 that have no magnetic order. Its competing phases and elements may have used one too. Put on one zero, their energies agreed within 0.13 meV per atom in nine of ten, but about one magnetic run in fifty ended in another state."}, "notes": ["The moments are spins alone, and a site's is that within a sphere whose radius is about 0.4 of its atom's shortest bond.", "A label such as V1 counts that element's sites, in the structure's order.", "The values with spin–orbit coupling rest on a further run, with no atom moved and the spins started along c. All the others leave it out.", "r²SCAN can give a metal moments that are too large, or that the real one lacks, and can choose the wrong order."], "caution": "Some of these results are doubtful; see the notes after them.", "structure": {"cell": {"a": 8.548, "c": 5.295}, "sites": [["V", "2a", 0, 0, 0], ["V", "2c", "1/3", "2/3", 0.25], ["Cu", "6g", 0.5, 0, 0], ["Sb", "2d", "1/3", "2/3", 0.75], ["Sb", "6h", 0.1568, 0.3136, 0.25]], "relaxed_in": "r²SCAN", "starting_structure": "a calculated one from the Materials Project"}, "values": {"magnetic_order": "antiferromagnetic", "kind_of_order_is_decided_in_this_method": true, "net_moment_μB_per_formula_unit": 0.0, "site_moments_μB": {"V1": [1.38, -1.38], "V2": [1.03, -1.03], "Sb1": [0.06, -0.06]}, "with_spin_orbit": {"sizes_of_spin_moments_μB": {"V": {"from": 1.05, "to": 1.39}}}, "without_it_on_the_same_k_points": {"sizes_of_spin_moments_μB": {"V": {"from": 1.04, "to": 1.38}}}, "list_of_orders": [{"order": "the ground state's order (spins opposed in all of the V1–V1 pairs at 2.63 Å, half of the V1–V2 pairs at 5.09 Å and all of the V2–V2 pairs at 5.58 Å)", "energy_meV_per_magnetic_atom": -51}, {"order": "spins opposed in all of the V1–V1 pairs at 2.63 Å, half of the V1–V2 pairs at 5.09 Å and 1/3 of the V2–V2 pairs at 5.58 Å", "energy_meV_per_magnetic_atom": -47}, {"order": "spins opposed in all of the V1–V1 pairs at 2.63 Å, half of the V1–V2 pairs at 5.09 Å and none of the V2–V2 pairs at 5.58 Å (0.5 to 1.3 μB on V)", "energy_meV_per_magnetic_atom": -35}, {"order": "parallel spins (0.4 μB on V)", "energy_meV_per_magnetic_atom": 0}]}, "ground_state": {"method": "r²SCAN", "program": "dft", "energy_above_hull_meV_per_atom": 37}, "notes_on_the_results": {"notes": ["By their coarse meshes of k-points, the list's energies can be several meV off.", "Spins are opposed in all of the V1–V1 pairs at 2.65 Å. The spins form (001) layers 1.3 Å apart, two up and two down.", "This is the lowest state found from 12 collinear starts. The list's distances and energies, per V, are from rougher runs with fewer k-points, on the structure relaxed from parallel spins. With the two compared states relaxed and with the full k-points, this state lies 56 meV per V below parallel spins. The list leaves out further states, from −18.0 up."]}}